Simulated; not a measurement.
{"formula": "La2Pd4Zn3Sn", "space_group": "P-4m2", "property": "Mössbauer parameters", "of": {"nucleus": "119Sn"}, "method": {"name": "r²SCAN", "program": "dft", "known_error": "In our tests its isomer shifts missed 27 measured ones by 0.12 mm/s on average, and its splittings were typically a quarter off, and too large for tin(II)."}, "notes": ["The parameters are for atoms at rest. Velocities are for the γ ray of 23.87 keV. The splitting has the sign of eQVzz, for the excited level's tabulated quadrupole moment Q of −132 mb (Stone, IAEA, INDC(NDS)-0833, 2021).", "The isomer shift is against CaSnO₃ or SnO₂, from the density at the nucleus by a straight line that is fitted to the measured shifts of 27 sites. How well it ranks similar crystals hasn't been tested.", "Spin–orbit coupling is left out, which can move the gradients at and beside Sn. In our tests it moved some heavy elements' by next to nothing, and Bi's in Bi₂Se₃ by over half."], "structure": {"cell": {"a": 4.469, "c": 10.135}, "sites": [["La", "2g", 0, 0.5, 0.2365], ["Pd", "1a", 0, 0, 0], ["Pd", "1b", 0.5, 0.5, 0], ["Pd", "2g", 0, 0.5, 0.6371], ["Zn", "1c", 0.5, 0.5, 0.5], ["Zn", "2g", 0, 0.5, 0.8819], ["Sn", "1d", 0, 0, 0.5]], "relaxed_in": "r²SCAN", "starting_structure": "a calculated one from the Alexandria database"}, "values": {"sites": {"Sn": {"isomer_shift_mm_per_s": 1.75, "quadrupole_splitting_mm_per_s": 0.42, "Vzz_1e21_V_per_m2": -5.06, "asymmetry": 0, "Vzz_axis": "along c"}}}, "ground_state": {"method": "r²SCAN", "program": "dft", "energy_above_hull_meV_per_atom": 55, "magnetic_order": "none"}, "notes_on_the_results": {"notes": ["By Löwdin's projections, Sn's valence shell holds 1.45 s and 3.16 p electrons, of which the p orbital along the axis of Vzz holds 1.02 electrons, and the two across it 1.07 each on average. These counts move charge from anions to cations, so they compare only between sites with like neighbours, and to about 0.03 electron. In our tests an imbalance of under 0.2 electron followed the gradient poorly. In a few test crystals an s electron was worth about +3.6 mm/s of shift, and a p electron −0.4."]}, "run_times": {"this_property": ["r²SCAN single point with electric field gradients, 2 runs (10 atoms): 24 s (968 k-points) and 33 s (1,960 k-points) on 16 vCPUs (AMD EPYC).", "r²SCAN single point (10 atoms, 432 k-points): 2.1 min on 4 vCPUs (Intel Xeon).", "Together these used 24 vCPU-minutes."]}}